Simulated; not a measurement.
{"series": "dissociative adsorption, as the face changes (reaction: BH₃(g) → BH₂* + H*; crystal: Si; cover of the other sites: H)", "what_changes": "the face", "about": "These values are gathered from the members' own records, and the series may have further members that aren't given here. A pair of members is compared in the methods that have both. The methods disagree on it if two put it in opposite orders, each by more than any stated margin, and it's otherwise too close to tell if one is within that margin. Signs are counted likewise. A percentage is null where the mean size is within the margin. Agreement between methods doesn't show that they're right.", "quantities": [{"quantity": "the barrier from the lowest earlier minimum on the surface to the saddle, in eV", "methods_and_checks": [{"for": ["(001)-2×1 with rebonded SB steps, at two neighbouring rebonded atoms at a step's foot (bare Si and bare Si)", "(001)-2×1 with unrebonded SB steps, at two neighbouring atoms of a step's edge (bare Si and bare Si)", "(111), at two neighbouring top atoms (bare Si and bare Si)"], "about": "Plane-wave PAW DFT on slabs in the DFT code, with no zero-point terms. A learned potential proposed the structures, r²SCAN+rVV10 converged them, and any other method is a single point on those. This sort of step missed our check against measurements. Against 3 measured activation energies of hydrides' and HCl's sticking on Si(001) and Ge(001), with zero-point terms added and the lowest of our mechanisms for each, r²SCAN+rVV10 was off by 0.33 eV on average (98% of their mean size), and too low in each. On the same structures the error was 0.26 eV (77%) in HSE06-D3(BJ), 0.21 eV (62%) in rev-vdW-DF2, 0.19 eV (57%) in RPBE. An apparent activation energy of sticking is only a rough measure of the saddle's energy from the gas. RPBE has no dispersion term, so can put a state that dispersion binds, as it does a large adsorbed molecule, far too high. The methods' agreement is therefore also counted without it."}, {"for": ["(001)-2×1, at the two atoms of one dimer (bare Si and bare Si)", "(110), at two bonded surface atoms (bare Si and bare Si)"], "about": "Plane-wave PAW DFT on slabs in the DFT code, with no zero-point terms. A learned potential proposed the structures, r²SCAN+rVV10 converged them, and any other method is a single point on those. This sort of step missed our check against measurements. Against 3 measured activation energies of hydrides' and HCl's sticking on Si(001) and Ge(001), with zero-point terms added and the lowest of our mechanisms for each, r²SCAN+rVV10 was off by 0.33 eV on average (98% of their mean size), and too low in each. On the same structures the error was 0.26 eV (77%) in HSE06-D3(BJ), 0.21 eV (62%) in rev-vdW-DF2, 0.19 eV (57%) in RPBE. An apparent activation energy of sticking is only a rough measure of the saddle's energy from the gas. RPBE has no dispersion term, so can put a state that dispersion binds, as it does a large adsorbed molecule, far too high. The methods' agreement is therefore also counted without it. A value “on a cluster” is a hybrid's on the slab, corrected to the named method on a cluster that is cut from it, and so isn't independent of that hybrid's."}], "members": [{"member": "(001)-2×1 with rebonded SB steps, at two neighbouring rebonded atoms at a step's foot (bare Si and bare Si)", "note": "A path with no barrier was found."}, {"member": "(001)-2×1 with unrebonded SB steps, at two neighbouring atoms of a step's edge (bare Si and bare Si)", "note": "Its own record lists a doubt. Its saddle is very loose, or another motion's.", "r²SCAN+rVV10": 0.01, "HSE06-D3(BJ)": 0.01, "rev-vdW-DF2": 0.0, "RPBE": 0.0}, {"member": "(001)-2×1, at the two atoms of one dimer (bare Si and bare Si)", "note": "Its own record lists a doubt. Its path starts with one bond already parted, for which no saddle was located.", "r²SCAN+rVV10": 0.05, "CCSD(T) on a cluster": 0.0, "HSE06-D3(BJ)": 0.06, "rev-vdW-DF2": 0.04, "RPBE": 0.04, "ωB97M-V on a cluster": 0.0}, {"member": "(110), at two bonded surface atoms (bare Si and bare Si)", "note": "Its own record lists a doubt. Its path starts with one bond already parted, for which no saddle was located.", "r²SCAN+rVV10": 0.03, "CCSD(T) on a cluster": -0.01, "HSE06-D3(BJ)": 0.02, "rev-vdW-DF2": 0.03, "RPBE": 0.03, "ωB97M-V on a cluster": -0.01}, {"member": "(111), at two neighbouring top atoms (bare Si and bare Si)", "note": "A path with no barrier was found."}], "agreement": {"margin": 0.03, "all methods but RPBE and CCSD(T) on a cluster and ωB97M-V on a cluster": {"on_each_member's_sign": {"agree": 1, "disagree": 0, "too_close_to_tell": 2}, "on_each_pair's_order": {"agree": 1, "disagree": 0, "too_close_to_tell": 2}}, "all methods": {"on_each_member's_sign": {"agree": 0, "disagree": 0, "too_close_to_tell": 3}, "on_each_pair's_order": {"agree": 1, "disagree": 0, "too_close_to_tell": 2}}, "HSE06-D3(BJ) against r²SCAN+rVV10": {"on_each_member's_sign": {"agree": 1, "disagree": 0, "too_close_to_tell": 2}, "on_each_pair's_order": {"agree": 1, "disagree": 0, "too_close_to_tell": 2}, "mean_difference": 0.0, "mean_absolute_difference_as_percent_of_the_mean_size": null, "mean_absolute_difference_in_changes_between_members_as_percent_of_their_mean_size": null}, "rev-vdW-DF2 against r²SCAN+rVV10": {"on_each_member's_sign": {"agree": 1, "disagree": 0, "too_close_to_tell": 2}, "on_each_pair's_order": {"agree": 1, "disagree": 0, "too_close_to_tell": 2}, "mean_difference": -0.00667, "mean_absolute_difference_as_percent_of_the_mean_size": null, "mean_absolute_difference_in_changes_between_members_as_percent_of_their_mean_size": null}, "RPBE against r²SCAN+rVV10": {"on_each_member's_sign": {"agree": 1, "disagree": 0, "too_close_to_tell": 2}, "on_each_pair's_order": {"agree": 1, "disagree": 0, "too_close_to_tell": 2}, "mean_difference": -0.00667, "mean_absolute_difference_as_percent_of_the_mean_size": null, "mean_absolute_difference_in_changes_between_members_as_percent_of_their_mean_size": null}, "CCSD(T) on a cluster against r²SCAN+rVV10": {"on_each_member's_sign": {"agree": 0, "disagree": 0, "too_close_to_tell": 2}, "on_each_pair's_order": {"agree": 0, "disagree": 0, "too_close_to_tell": 1}, "mean_difference": -0.045, "mean_absolute_difference_as_percent_of_the_mean_size": 112.5, "mean_absolute_difference_in_changes_between_members_as_percent_of_their_mean_size": null}, "ωB97M-V on a cluster against r²SCAN+rVV10": {"on_each_member's_sign": {"agree": 0, "disagree": 0, "too_close_to_tell": 2}, "on_each_pair's_order": {"agree": 0, "disagree": 0, "too_close_to_tell": 1}, "mean_difference": -0.045, "mean_absolute_difference_as_percent_of_the_mean_size": 112.5, "mean_absolute_difference_in_changes_between_members_as_percent_of_their_mean_size": null}}}, {"quantity": "the largest rise on the whole way from the reactants to the products, any desorption included, in eV", "methods_and_checks": [{"for": ["(001)-2×1 with rebonded SB steps, at two neighbouring rebonded atoms at a step's foot (bare Si and bare Si)", "(001)-2×1 with unrebonded SB steps, at two neighbouring atoms of a step's edge (bare Si and bare Si)", "(111), at two neighbouring top atoms (bare Si and bare Si)"], "about": "Plane-wave PAW DFT on slabs in the DFT code, with no zero-point terms. A learned potential proposed the structures, r²SCAN+rVV10 converged them, and any other method is a single point on those. This sort of step missed our check against measurements. Against 3 measured activation energies of hydrides' and HCl's sticking on Si(001) and Ge(001), with zero-point terms added and the lowest of our mechanisms for each, r²SCAN+rVV10 was off by 0.33 eV on average (98% of their mean size), and too low in each. On the same structures the error was 0.26 eV (77%) in HSE06-D3(BJ), 0.21 eV (62%) in rev-vdW-DF2, 0.19 eV (57%) in RPBE. An apparent activation energy of sticking is only a rough measure of the saddle's energy from the gas. RPBE has no dispersion term, so can put a state that dispersion binds, as it does a large adsorbed molecule, far too high. The methods' agreement is therefore also counted without it."}, {"for": ["(001)-2×1, at the two atoms of one dimer (bare Si and bare Si)", "(110), at two bonded surface atoms (bare Si and bare Si)"], "about": "Plane-wave PAW DFT on slabs in the DFT code, with no zero-point terms. A learned potential proposed the structures, r²SCAN+rVV10 converged them, and any other method is a single point on those. This sort of step missed our check against measurements. Against 3 measured activation energies of hydrides' and HCl's sticking on Si(001) and Ge(001), with zero-point terms added and the lowest of our mechanisms for each, r²SCAN+rVV10 was off by 0.33 eV on average (98% of their mean size), and too low in each. On the same structures the error was 0.26 eV (77%) in HSE06-D3(BJ), 0.21 eV (62%) in rev-vdW-DF2, 0.19 eV (57%) in RPBE. An apparent activation energy of sticking is only a rough measure of the saddle's energy from the gas. RPBE has no dispersion term, so can put a state that dispersion binds, as it does a large adsorbed molecule, far too high. The methods' agreement is therefore also counted without it. A value “on a cluster” is a hybrid's on the slab, corrected to the named method on a cluster that is cut from it, and so isn't independent of that hybrid's."}], "members": [{"member": "(001)-2×1 with rebonded SB steps, at two neighbouring rebonded atoms at a step's foot (bare Si and bare Si)", "note": "No saddle was found. Its own record lists a doubt. In its lowest product a bond of the surface's own has opened. In its lowest product a fragment is also bonded to a further atom of the surface, and other members may have missed such a form.", "r²SCAN+rVV10": 0.0}, {"member": "(001)-2×1 with unrebonded SB steps, at two neighbouring atoms of a step's edge (bare Si and bare Si)", "note": "Its own record lists a doubt. Its saddle is very loose, or another motion's.", "r²SCAN+rVV10": 0.01, "HSE06-D3(BJ)": 0.01, "rev-vdW-DF2": 0.0, "RPBE": 0.0}, {"member": "(001)-2×1, at the two atoms of one dimer (bare Si and bare Si)", "note": "Its own record lists a doubt. Its path starts with one bond already parted, for which no saddle was located.", "r²SCAN+rVV10": 0.05, "CCSD(T) on a cluster": 0.0, "HSE06-D3(BJ)": 0.06, "rev-vdW-DF2": 0.04, "RPBE": 0.04, "ωB97M-V on a cluster": 0.0}, {"member": "(110), at two bonded surface atoms (bare Si and bare Si)", "note": "Its own record lists a doubt. Its path starts with one bond already parted, for which no saddle was located.", "r²SCAN+rVV10": 0.03, "CCSD(T) on a cluster": -0.01, "HSE06-D3(BJ)": 0.02, "rev-vdW-DF2": 0.03, "RPBE": 0.03, "ωB97M-V on a cluster": -0.01}, {"member": "(111), at two neighbouring top atoms (bare Si and bare Si)", "note": "A path with no barrier was found. The rise from the adsorbed complex is unknown."}], "agreement": {"margin": 0.03, "all methods but RPBE and CCSD(T) on a cluster and ωB97M-V on a cluster": {"on_each_member's_sign": {"agree": 1, "disagree": 0, "too_close_to_tell": 2}, "on_each_pair's_order": {"agree": 1, "disagree": 0, "too_close_to_tell": 2}}, "all methods": {"on_each_member's_sign": {"agree": 0, "disagree": 0, "too_close_to_tell": 3}, "on_each_pair's_order": {"agree": 1, "disagree": 0, "too_close_to_tell": 2}}, "HSE06-D3(BJ) against r²SCAN+rVV10": {"on_each_member's_sign": {"agree": 1, "disagree": 0, "too_close_to_tell": 2}, "on_each_pair's_order": {"agree": 1, "disagree": 0, "too_close_to_tell": 2}, "mean_difference": 0.0, "mean_absolute_difference_as_percent_of_the_mean_size": null, "mean_absolute_difference_in_changes_between_members_as_percent_of_their_mean_size": null}, "rev-vdW-DF2 against r²SCAN+rVV10": {"on_each_member's_sign": {"agree": 1, "disagree": 0, "too_close_to_tell": 2}, "on_each_pair's_order": {"agree": 1, "disagree": 0, "too_close_to_tell": 2}, "mean_difference": -0.00667, "mean_absolute_difference_as_percent_of_the_mean_size": null, "mean_absolute_difference_in_changes_between_members_as_percent_of_their_mean_size": null}, "RPBE against r²SCAN+rVV10": {"on_each_member's_sign": {"agree": 1, "disagree": 0, "too_close_to_tell": 2}, "on_each_pair's_order": {"agree": 1, "disagree": 0, "too_close_to_tell": 2}, "mean_difference": -0.00667, "mean_absolute_difference_as_percent_of_the_mean_size": null, "mean_absolute_difference_in_changes_between_members_as_percent_of_their_mean_size": null}, "CCSD(T) on a cluster against r²SCAN+rVV10": {"on_each_member's_sign": {"agree": 0, "disagree": 0, "too_close_to_tell": 2}, "on_each_pair's_order": {"agree": 0, "disagree": 0, "too_close_to_tell": 1}, "mean_difference": -0.045, "mean_absolute_difference_as_percent_of_the_mean_size": 112.5, "mean_absolute_difference_in_changes_between_members_as_percent_of_their_mean_size": null}, "ωB97M-V on a cluster against r²SCAN+rVV10": {"on_each_member's_sign": {"agree": 0, "disagree": 0, "too_close_to_tell": 2}, "on_each_pair's_order": {"agree": 0, "disagree": 0, "too_close_to_tell": 1}, "mean_difference": -0.045, "mean_absolute_difference_as_percent_of_the_mean_size": 112.5, "mean_absolute_difference_in_changes_between_members_as_percent_of_their_mean_size": null}}}, {"quantity": "the saddle's energy from the gas, in eV", "methods_and_checks": [{"for": ["(001)-2×1 with rebonded SB steps, at two neighbouring rebonded atoms at a step's foot (bare Si and bare Si)", "(001)-2×1 with unrebonded SB steps, at two neighbouring atoms of a step's edge (bare Si and bare Si)", "(111), at two neighbouring top atoms (bare Si and bare Si)"], "about": "Plane-wave PAW DFT on slabs in the DFT code, with no zero-point terms. A learned potential proposed the structures, r²SCAN+rVV10 converged them, and any other method is a single point on those. This sort of step missed our check against measurements. Against 3 measured activation energies of hydrides' and HCl's sticking on Si(001) and Ge(001), with zero-point terms added and the lowest of our mechanisms for each, r²SCAN+rVV10 was off by 0.33 eV on average (98% of their mean size), and too low in each. On the same structures the error was 0.26 eV (77%) in HSE06-D3(BJ), 0.21 eV (62%) in rev-vdW-DF2, 0.19 eV (57%) in RPBE. An apparent activation energy of sticking is only a rough measure of the saddle's energy from the gas. RPBE has no dispersion term, so can put a state that dispersion binds, as it does a large adsorbed molecule, far too high. The methods' agreement is therefore also counted without it."}, {"for": ["(001)-2×1, at the two atoms of one dimer (bare Si and bare Si)", "(110), at two bonded surface atoms (bare Si and bare Si)"], "about": "Plane-wave PAW DFT on slabs in the DFT code, with no zero-point terms. A learned potential proposed the structures, r²SCAN+rVV10 converged them, and any other method is a single point on those. This sort of step missed our check against measurements. Against 3 measured activation energies of hydrides' and HCl's sticking on Si(001) and Ge(001), with zero-point terms added and the lowest of our mechanisms for each, r²SCAN+rVV10 was off by 0.33 eV on average (98% of their mean size), and too low in each. On the same structures the error was 0.26 eV (77%) in HSE06-D3(BJ), 0.21 eV (62%) in rev-vdW-DF2, 0.19 eV (57%) in RPBE. An apparent activation energy of sticking is only a rough measure of the saddle's energy from the gas. RPBE has no dispersion term, so can put a state that dispersion binds, as it does a large adsorbed molecule, far too high. The methods' agreement is therefore also counted without it. A value “on a cluster” is a hybrid's on the slab, corrected to the named method on a cluster that is cut from it, and so isn't independent of that hybrid's."}], "members": [{"member": "(001)-2×1 with rebonded SB steps, at two neighbouring rebonded atoms at a step's foot (bare Si and bare Si)", "note": "A path with no barrier was found."}, {"member": "(001)-2×1 with unrebonded SB steps, at two neighbouring atoms of a step's edge (bare Si and bare Si)", "note": "Its own record lists a doubt. Its saddle is very loose, or another motion's.", "r²SCAN+rVV10": -1.07, "HSE06-D3(BJ)": -1.14, "rev-vdW-DF2": -1.25, "RPBE": -0.71}, {"member": "(001)-2×1, at the two atoms of one dimer (bare Si and bare Si)", "note": "Its own record lists a doubt. Its path starts with one bond already parted, for which no saddle was located.", "r²SCAN+rVV10": -2.25, "CCSD(T) on a cluster": -2.01, "HSE06-D3(BJ)": -2.21, "rev-vdW-DF2": -2.02, "RPBE": -1.71, "ωB97M-V on a cluster": -2.12}, {"member": "(110), at two bonded surface atoms (bare Si and bare Si)", "note": "Its own record lists a doubt. Its path starts with one bond already parted, for which no saddle was located.", "r²SCAN+rVV10": -1.92, "CCSD(T) on a cluster": -1.71, "HSE06-D3(BJ)": -1.89, "rev-vdW-DF2": -1.68, "RPBE": -1.34, "ωB97M-V on a cluster": -1.75}, {"member": "(111), at two neighbouring top atoms (bare Si and bare Si)", "note": "A path with no barrier was found."}], "agreement": {"margin": 0.03, "all methods but RPBE and CCSD(T) on a cluster and ωB97M-V on a cluster": {"on_each_member's_sign": {"agree": 3, "disagree": 0}, "on_each_pair's_order": {"agree": 3, "disagree": 0}}, "all methods": {"on_each_member's_sign": {"agree": 3, "disagree": 0}, "on_each_pair's_order": {"agree": 3, "disagree": 0}}, "HSE06-D3(BJ) against r²SCAN+rVV10": {"on_each_member's_sign": {"agree": 3, "disagree": 0}, "on_each_pair's_order": {"agree": 3, "disagree": 0}, "mean_difference": 0.0, "mean_absolute_difference_as_percent_of_the_mean_size": 2.7, "mean_absolute_difference_in_changes_between_members_as_percent_of_their_mean_size": 9.3}, "rev-vdW-DF2 against r²SCAN+rVV10": {"on_each_member's_sign": {"agree": 3, "disagree": 0}, "on_each_pair's_order": {"agree": 3, "disagree": 0}, "mean_difference": 0.0967, "mean_absolute_difference_as_percent_of_the_mean_size": 12.4, "mean_absolute_difference_in_changes_between_members_as_percent_of_their_mean_size": 35.6}, "RPBE against r²SCAN+rVV10": {"on_each_member's_sign": {"agree": 3, "disagree": 0}, "on_each_pair's_order": {"agree": 3, "disagree": 0}, "mean_difference": 0.493, "mean_absolute_difference_as_percent_of_the_mean_size": 28.2, "mean_absolute_difference_in_changes_between_members_as_percent_of_their_mean_size": 18.6}, "CCSD(T) on a cluster against r²SCAN+rVV10": {"on_each_member's_sign": {"agree": 2, "disagree": 0}, "on_each_pair's_order": {"agree": 1, "disagree": 0}, "mean_difference": 0.225, "mean_absolute_difference_as_percent_of_the_mean_size": 10.8, "mean_absolute_difference_in_changes_between_members_as_percent_of_their_mean_size": 9.1}, "ωB97M-V on a cluster against r²SCAN+rVV10": {"on_each_member's_sign": {"agree": 2, "disagree": 0}, "on_each_pair's_order": {"agree": 1, "disagree": 0}, "mean_difference": 0.15, "mean_absolute_difference_as_percent_of_the_mean_size": 7.2, "mean_absolute_difference_in_changes_between_members_as_percent_of_their_mean_size": 12.1}}}, {"quantity": "the reaction energy, in eV", "methods_and_checks": [{"for": ["(001)-2×1 with rebonded SB steps, at two neighbouring rebonded atoms at a step's foot (bare Si and bare Si)", "(001)-2×1 with unrebonded SB steps, at two neighbouring atoms of a step's edge (bare Si and bare Si)", "(111), at two neighbouring top atoms (bare Si and bare Si)"], "about": "Plane-wave PAW DFT on slabs in the DFT code, with no zero-point terms. A learned potential proposed the structures, r²SCAN+rVV10 converged them, and any other method is a single point on those. This sort of step missed our check against measurements. Against 3 measured activation energies of hydrides' and HCl's sticking on Si(001) and Ge(001), with zero-point terms added and the lowest of our mechanisms for each, r²SCAN+rVV10 was off by 0.33 eV on average (98% of their mean size), and too low in each. On the same structures the error was 0.26 eV (77%) in HSE06-D3(BJ), 0.21 eV (62%) in rev-vdW-DF2, 0.19 eV (57%) in RPBE. An apparent activation energy of sticking is only a rough measure of the saddle's energy from the gas. RPBE has no dispersion term, so can put a state that dispersion binds, as it does a large adsorbed molecule, far too high. The methods' agreement is therefore also counted without it."}, {"for": ["(001)-2×1, at the two atoms of one dimer (bare Si and bare Si)", "(110), at two bonded surface atoms (bare Si and bare Si)"], "about": "Plane-wave PAW DFT on slabs in the DFT code, with no zero-point terms. A learned potential proposed the structures, r²SCAN+rVV10 converged them, and any other method is a single point on those. This sort of step missed our check against measurements. Against 3 measured activation energies of hydrides' and HCl's sticking on Si(001) and Ge(001), with zero-point terms added and the lowest of our mechanisms for each, r²SCAN+rVV10 was off by 0.33 eV on average (98% of their mean size), and too low in each. On the same structures the error was 0.26 eV (77%) in HSE06-D3(BJ), 0.21 eV (62%) in rev-vdW-DF2, 0.19 eV (57%) in RPBE. An apparent activation energy of sticking is only a rough measure of the saddle's energy from the gas. RPBE has no dispersion term, so can put a state that dispersion binds, as it does a large adsorbed molecule, far too high. The methods' agreement is therefore also counted without it. A value “on a cluster” is a hybrid's on the slab, corrected to the named method on a cluster that is cut from it, and so isn't independent of that hybrid's."}], "members": [{"member": "(001)-2×1 with rebonded SB steps, at two neighbouring rebonded atoms at a step's foot (bare Si and bare Si)", "note": "Its own record lists a doubt. In its lowest product a bond of the surface's own has opened. In its lowest product a fragment is also bonded to a further atom of the surface, and other members may have missed such a form.", "r²SCAN+rVV10": -3.08, "HSE06-D3(BJ)": -3.14, "rev-vdW-DF2": -3.05, "RPBE": -2.6, "ωB97M-V": -3.27}, {"member": "(001)-2×1 with unrebonded SB steps, at two neighbouring atoms of a step's edge (bare Si and bare Si)", "note": "Its own record lists a doubt.", "r²SCAN+rVV10": -2.38, "HSE06-D3(BJ)": -2.39, "rev-vdW-DF2": -2.39, "RPBE": -1.96}, {"member": "(001)-2×1, at the two atoms of one dimer (bare Si and bare Si)", "note": "Its own record lists a doubt.", "r²SCAN+rVV10": -2.3, "CCSD(T) on a cluster": -2.11, "HSE06-D3(BJ)": -2.26, "rev-vdW-DF2": -2.09, "RPBE": -1.78, "ωB97M-V on a cluster": -2.21}, {"member": "(110), at two bonded surface atoms (bare Si and bare Si)", "note": "Its own record lists a doubt.", "r²SCAN+rVV10": -2.23, "CCSD(T) on a cluster": -2.1, "HSE06-D3(BJ)": -2.18, "rev-vdW-DF2": -2.01, "RPBE": -1.67, "ωB97M-V on a cluster": -2.12}, {"member": "(111), at two neighbouring top atoms (bare Si and bare Si)", "r²SCAN+rVV10": -2.31, "HSE06-D3(BJ)": -2.32, "rev-vdW-DF2": -2.33, "RPBE": -1.95}], "agreement": {"margin": 0.03, "all methods but RPBE and CCSD(T) on a cluster and ωB97M-V on a cluster": {"on_each_member's_sign": {"agree": 5, "disagree": 0}, "on_each_pair's_order": {"agree": 9, "disagree": 0, "too_close_to_tell": 1}}, "all methods": {"on_each_member's_sign": {"agree": 5, "disagree": 0}, "on_each_pair's_order": {"agree": 7, "disagree": 0, "too_close_to_tell": 3}}, "HSE06-D3(BJ) against r²SCAN+rVV10": {"on_each_member's_sign": {"agree": 5, "disagree": 0}, "on_each_pair's_order": {"agree": 9, "disagree": 0, "too_close_to_tell": 1}, "mean_difference": 0.002, "mean_absolute_difference_as_percent_of_the_mean_size": 1.4, "mean_absolute_difference_in_changes_between_members_as_percent_of_their_mean_size": 15.2}, "rev-vdW-DF2 against r²SCAN+rVV10": {"on_each_member's_sign": {"agree": 5, "disagree": 0}, "on_each_pair's_order": {"agree": 9, "disagree": 0, "too_close_to_tell": 1}, "mean_difference": 0.086, "mean_absolute_difference_as_percent_of_the_mean_size": 4.0, "mean_absolute_difference_in_changes_between_members_as_percent_of_their_mean_size": 39.3}, "RPBE against r²SCAN+rVV10": {"on_each_member's_sign": {"agree": 5, "disagree": 0}, "on_each_pair's_order": {"agree": 8, "disagree": 0, "too_close_to_tell": 2}, "mean_difference": 0.468, "mean_absolute_difference_as_percent_of_the_mean_size": 19.0, "mean_absolute_difference_in_changes_between_members_as_percent_of_their_mean_size": 28.1}, "CCSD(T) on a cluster against r²SCAN+rVV10": {"on_each_member's_sign": {"agree": 2, "disagree": 0}, "on_each_pair's_order": {"agree": 0, "disagree": 0, "too_close_to_tell": 1}, "mean_difference": 0.16, "mean_absolute_difference_as_percent_of_the_mean_size": 7.1, "mean_absolute_difference_in_changes_between_members_as_percent_of_their_mean_size": 85.7}, "ωB97M-V on a cluster against r²SCAN+rVV10": {"on_each_member's_sign": {"agree": 2, "disagree": 0}, "on_each_pair's_order": {"agree": 1, "disagree": 0}, "mean_difference": 0.1, "mean_absolute_difference_as_percent_of_the_mean_size": 4.4, "mean_absolute_difference_in_changes_between_members_as_percent_of_their_mean_size": 28.6}}}, {"quantity": "the adsorption energy, in eV", "methods_and_checks": ["Plane-wave PAW DFT on slabs in the DFT code, with no zero-point terms. A learned potential proposed the structures, r²SCAN+rVV10 converged them, and any other method is a single point on those. This sort of step missed our check against measurements. Against 3 measured activation energies of hydrides' and HCl's sticking on Si(001) and Ge(001), with zero-point terms added and the lowest of our mechanisms for each, r²SCAN+rVV10 was off by 0.33 eV on average (98% of their mean size), and too low in each. On the same structures the error was 0.26 eV (77%) in HSE06-D3(BJ), 0.21 eV (62%) in rev-vdW-DF2, 0.19 eV (57%) in RPBE. An apparent activation energy of sticking is only a rough measure of the saddle's energy from the gas. RPBE has no dispersion term, so can put a state that dispersion binds, as it does a large adsorbed molecule, far too high. The methods' agreement is therefore also counted without it."], "members": [{"member": "(001)-2×1 with unrebonded SB steps, at two neighbouring atoms of a step's edge (bare Si and bare Si)", "note": "Its own record lists a doubt.", "r²SCAN+rVV10": -1.08, "HSE06-D3(BJ)": -1.15, "rev-vdW-DF2": -1.25, "RPBE": -0.71}, {"member": "(111), at two neighbouring top atoms (bare Si and bare Si)", "r²SCAN+rVV10": -1.26, "HSE06-D3(BJ)": -1.29, "rev-vdW-DF2": -1.45, "RPBE": -1.09}], "agreement": {"margin": 0.03, "all methods but RPBE": {"on_each_member's_sign": {"agree": 2, "disagree": 0}, "on_each_pair's_order": {"agree": 1, "disagree": 0}}, "all methods": {"on_each_member's_sign": {"agree": 2, "disagree": 0}, "on_each_pair's_order": {"agree": 1, "disagree": 0}}, "HSE06-D3(BJ) against r²SCAN+rVV10": {"on_each_member's_sign": {"agree": 2, "disagree": 0}, "on_each_pair's_order": {"agree": 1, "disagree": 0}, "mean_difference": -0.05, "mean_absolute_difference_as_percent_of_the_mean_size": 4.3, "mean_absolute_difference_in_changes_between_members_as_percent_of_their_mean_size": 22.2}, "rev-vdW-DF2 against r²SCAN+rVV10": {"on_each_member's_sign": {"agree": 2, "disagree": 0}, "on_each_pair's_order": {"agree": 1, "disagree": 0}, "mean_difference": -0.18, "mean_absolute_difference_as_percent_of_the_mean_size": 15.4, "mean_absolute_difference_in_changes_between_members_as_percent_of_their_mean_size": 11.1}, "RPBE against r²SCAN+rVV10": {"on_each_member's_sign": {"agree": 2, "disagree": 0}, "on_each_pair's_order": {"agree": 1, "disagree": 0}, "mean_difference": 0.27, "mean_absolute_difference_as_percent_of_the_mean_size": 23.1, "mean_absolute_difference_in_changes_between_members_as_percent_of_their_mean_size": 111.1}}}]}